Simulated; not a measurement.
{"material": "TiAl on AlGaSb₂(001)", "family": "semiconductors under one contact", "design": {"semiconductor": "AlGaSb2", "face": "(001)", "contact": "TiAl"}, "name": "TiAl on AlGaSb₂(001)", "semiconductor": "AlGaSb2", "semiconductor_face": "(001)", "contact": "TiAl", "contact_structure": "L1₀", "contact_space_group": "P4/mmm", "spin": "none, so any magnetic order is left out", "terminating_element": null, "segregated_element": null, "method": "Periodic cells of alternating semiconductor and contact, each with two interfaces and its own orientation of the contact, which takes the strain. The learned potential PET-MAD chose each cell's endings and arrangement. Our DFT code then relaxed all but the semiconductor's middle in r²SCAN (PAW, 480 eV). A barrier joins r²SCAN's Fermi level to the bulk's HSE06 band edges through the electrostatic potential in that middle, with spin–orbit coupling in the valence edge. It and the interface energy are means of the cell's two interfaces. The interface energy is against the bulk semiconductor and the strained contact, whose strain energy is the learned potential's, at the chemical potentials given, which are in the middle of any range that is left free, and against the pure element for any added atoms. That with no reservoir has each cell at the potentials that favour it least, of those that the two crystals allow with the difference between the two mixed elements held as given. A relaxation has settled once its forces are under 0.12 eV/Å and the next step promises under 0.03 eV, or once they are under 0.35 eV/Å and two steps have gained under 0.03 eV.", "check_against_measurements": {"summary": "The calculated electron barriers were compared with 84 published values, for cleanly laid metals and a few silicides on 16 semiconductors, and their difference between two semiconductors under one contact was 0.42 eV off (root mean square), or 0.38 eV without two partly finished cases. Diamond, SiC, GaN and ZnO were then set aside, as their barriers had been 0.6 to 1.2 eV off in separate checks of changing the contact, and on the other eleven it was 0.30 eV off, against 0.58 eV for predicting none, with barriers that were 0.16 eV too low on average, and nearly 0.4 eV on ZnS, ZnTe and CdTe. The difference between two contacts on one III–V crystal was worse than predicting none, and so was that between two nitrides or other such compounds on Si or Ge. On Ge, counting a later comparison, six of the seven contacts that were calculated under 0.35 eV measure 0.49 to 0.60. The ordered alloys, InAs, GaSb, AlSb, AlP, BP, BAs, BeTe, CdSe, the polar faces of CdS, compound contacts on any of these but Si and Ge, hole barriers, interface energies and the effect of changing the face are unchecked.", "properties": {"electron barrier": {"bar": "missed, with an error in a change of 0.42 eV, against a bar of 0.40 and 1.50 for predicting no change, once two partly finished cases are counted", "least_change_taken_as_resolved": "0.45 eV"}}, "failed": {"a barrier's change between two contacts on one III–V crystal": "an error in a change of 0.22 eV, against a bar of 0.40 and 0.17 for predicting no change", "a barrier's change between two nitrides or other such compounds on Si or Ge": "an error in a change of 0.36 eV, against a bar of 0.40 and 0.26 for predicting no change"}}, "notes": ["every interface is clean and at 0 K; the search lets the outer 3 to 4 Å of each crystal mix, which for a reactive metal can take up most or all of the contact, as that may be only 11 Å thick", "the search is short and can miss the lowest arrangement, and the barriers have no image lowering or band bending", "the k-mesh is shifted to leave out the zone's centre, so states at a band's very edge aren't sampled; a negative barrier means that the Fermi level lies in the band, and its size is rough", "VASP supplied the band edges' small steps from the k-mesh to the true extrema, and the spin–orbit shift", "the two mixed elements' chemical potentials differ as the energies of formation of AlSb and GaSb do, or as nearly as the contact allows", "AlGaSb₂ is an ordered crystal, which stands for the alloy with equal parts", "a parent compound's calculated gap is 0.2 to 0.4 eV too narrow, so this crystal's is probably narrower than the real alloy's"], "caution": "Some of these results are doubtful; see the notes after them.", "electron_barrier_eV": 0.46, "hole_barrier_eV": 0.39, "hse06_band_gap_eV": 0.85, "interface_energy_J_per_m2": 0.83, "interface_energy_with_no_reservoir_J_per_m2": 0.92, "values_are": "means over the cells", "cells_without_a_result": 0, "barrier_standard_error_eV": 0.1, "barrier_standard_error_is": "from the 0.14 eV by which such a contact's cells usually scatter", "chemical_potentials_against_the_elements_eV": {"Al": -0.3, "Ga": -0.23, "Sb": -0.23, "Ti": -0.6}, "cells": [{"contact_face": "(001)", "contact_strains_percent": [-1.9, -1.9], "area_angstrom2": 38.0, "formula": "Al23Ga11Sb18Ti19", "electron_barrier_eV": 0.46, "hole_barrier_eV": 0.38, "interface_energy_J_per_m2": 0.84, "rough_electron_barriers_at_the_semiconductors_upper_and_lower_faces_from_the_field_in_its_middle_eV": [0.39, 0.54], "k_mesh": [4, 4, 1], "largest_force_eV_per_angstrom": 0.047, "relaxation_settled": true, "thickest_mixed_layer_angstrom": 2.5, "contact_atoms": 34, "contact_atoms_over_3.6_angstrom_from_the_semiconductors": 17, "structure_from_the_learned_potential": {"lattice_angstrom": [[4.358, 4.358, 0.0], [-4.358, 4.358, 0.0], [-2.709, -0.461, 40.773]], "species": ["Al", "Al", "Al", "Al", "Al", "Ga", "Ti", "Ti", "Ti", "Ti", "Al", "Ti", "Sb", "Sb", "Al", "Sb", "Sb", "Ga", "Ga", "Sb", "Sb", "Al", "Al", "Sb", "Sb", "Ga", "Ga", "Sb", "Sb", "Al", "Al", "Sb", "Sb", "Ga", "Ga", "Sb", "Sb", "Al", "Al", "Sb", "Sb", "Ga", "Ga", "Sb", "Sb", "Ga", "Ti", "Ti", "Ti", "Ti", "Ga", "Al", "Al", "Al", "Al", "Al", "Ti", "Ti", "Ti", "Ti", "Ti", "Al", "Al", "Al", "Al", "Al", "Ti", "Ti", "Ti", "Ti", "Ti"], "cartesian_positions_angstrom": [[-1.18, 1.627, -16.301], [-0.32, 4.337, -16.296], [2.366, 3.436, -16.275], [-2.884, 5.131, -16.265], [0.564, 6.918, -16.219], [0.561, 2.578, -14.503], [-1.918, 3.291, -14.26], [1.376, 5.088, -14.24], [-1.285, 6.153, -14.105], [4.205, 4.422, -14.073], [0.67, 6.582, -12.058], [-0.425, 2.2, -12.049], [-2.331, 4.621, -11.934], [2.374, 4.104, -11.917], [2.007, 2.19, -10.068], [0.146, 6.517, -9.274], [-0.444, 2.198, -9.183], [0.006, 0.004, -7.726], [0.011, 4.352, -7.701], [2.179, 4.358, -6.152], [-2.179, 4.358, -6.152], [2.179, 2.179, -4.608], [2.179, 6.537, -4.608], [0.0, 6.537, -3.064], [0.0, 2.179, -3.064], [0.0, 0.0, -1.532], [0.0, 4.358, -1.532], [2.179, 4.358, 0.0], [-2.179, 4.358, 0.0], [2.179, 2.179, 1.544], [2.179, 6.537, 1.544], [0.0, 6.537, 3.088], [0.0, 2.179, 3.088], [0.0, 0.0, 4.62], [0.0, 4.358, 4.62], [2.179, 4.358, 6.152], [-2.179, 4.358, 6.152], [2.164, 2.182, 7.7], [2.175, 6.536, 7.702], [-0.015, 6.205, 9.223], [-0.006, 2.532, 9.251], [-4.324, 4.363, 9.844], [0.211, 5.71, 11.97], [2.786, 4.522, 12.002], [-2.775, 4.073, 12.028], [-0.149, 2.961, 12.045], [2.15, 6.355, 14.035], [0.502, 1.31, 14.078], [-0.467, 7.377, 14.093], [-1.114, 4.653, 14.1], [1.364, 3.78, 14.37], [-2.999, 3.834, 16.121], [3.131, 4.725, 16.177], [0.478, 5.61, 16.178], [-2.106, 6.402, 16.182], [-0.433, 2.928, 16.185], [0.505, 1.229, 18.236], [-0.399, 7.333, 18.237], [-1.24, 4.681, 18.23], [2.21, 6.426, 18.245], [1.36, 3.827, 18.271], [-2.123, 6.436, 20.337], [-3.001, 3.832, 20.331], [0.477, 5.573, 20.333], [-0.386, 2.957, 20.332], [3.111, 4.696, 20.332], [0.473, 1.236, 22.428], [-0.369, 7.302, 22.435], [-1.274, 4.678, 22.44], [2.232, 6.434, 22.386], [1.377, 3.838, 22.412]]}, "structure_relaxed_in_r2scan": {"lattice_angstrom": [[4.358, 4.358, 0.0], [-4.358, 4.358, 0.0], [-2.714, -0.453, 40.719]], "species": ["Al", "Al", "Al", "Al", "Al", "Ga", "Ti", "Ti", "Ti", "Ti", "Al", "Ti", "Sb", "Sb", "Al", "Sb", "Sb", "Ga", "Ga", "Sb", "Sb", "Al", "Al", "Sb", "Sb", "Ga", "Ga", "Sb", "Sb", "Al", "Al", "Sb", "Sb", "Ga", "Ga", "Sb", "Sb", "Al", "Al", "Sb", "Sb", "Ga", "Ga", "Sb", "Sb", "Ga", "Ti", "Ti", "Ti", "Ti", "Ga", "Al", "Al", "Al", "Al", "Al", "Ti", "Ti", "Ti", "Ti", "Ti", "Al", "Al", "Al", "Al", "Al", "Ti", "Ti", "Ti", "Ti", "Ti"], "cartesian_positions_angstrom": [[-1.158, 1.616, -16.292], [-0.308, 4.326, -16.284], [2.371, 3.436, -16.268], [-2.876, 5.141, -16.252], [0.573, 6.915, -16.186], [0.562, 2.587, -14.48], [-1.911, 3.277, -14.282], [1.385, 5.066, -14.205], [-1.294, 6.15, -14.112], [4.241, 4.459, -14.021], [0.59, 6.552, -12.019], [-0.307, 2.221, -12.018], [-2.346, 4.603, -11.946], [2.378, 4.192, -11.849], [1.956, 2.207, -10.087], [0.075, 6.508, -9.255], [-0.505, 2.201, -9.172], [-0.0, 0.015, -7.714], [0.007, 4.337, -7.679], [2.179, 4.358, -6.152], [-2.179, 4.358, -6.152], [2.179, 2.179, -4.608], [2.179, 6.537, -4.608], [0.0, 6.537, -3.064], [0.0, 2.179, -3.064], [0.0, 0.0, -1.532], [0.0, 4.358, -1.532], [2.179, 4.358, 0.0], [-2.179, 4.358, 0.0], [2.179, 2.179, 1.544], [2.179, 6.537, 1.544], [0.0, 6.537, 3.088], [0.0, 2.179, 3.088], [0.0, 0.0, 4.62], [0.0, 4.358, 4.62], [2.179, 4.358, 6.152], [-2.179, 4.358, 6.152], [2.161, 2.181, 7.694], [2.164, 6.531, 7.697], [-0.022, 6.226, 9.234], [-0.016, 2.514, 9.23], [-4.338, 4.373, 9.887], [0.162, 5.777, 11.967], [2.69, 4.397, 11.982], [-2.733, 4.156, 12.044], [-0.048, 2.934, 11.996], [2.15, 6.328, 14.007], [0.522, 1.35, 14.123], [-0.472, 7.399, 14.153], [-1.08, 4.629, 14.137], [1.377, 3.8, 14.465], [-2.983, 3.829, 16.143], [3.15, 4.752, 16.222], [0.502, 5.631, 16.219], [-2.086, 6.397, 16.216], [-0.44, 2.93, 16.231], [0.515, 1.248, 18.251], [-0.389, 7.347, 18.24], [-1.22, 4.68, 18.246], [2.219, 6.425, 18.336], [1.374, 3.834, 18.342], [-2.112, 6.433, 20.337], [-2.998, 3.854, 20.323], [0.463, 5.583, 20.329], [-0.37, 2.961, 20.331], [3.141, 4.693, 20.335], [0.478, 1.254, 22.423], [-0.364, 7.298, 22.419], [-1.269, 4.672, 22.403], [2.242, 6.44, 22.286], [1.385, 3.853, 22.358]]}}, {"contact_face": "(001)", "contact_strains_percent": [3.4, 3.4], "area_angstrom2": 76.0, "formula": "Al47Ga16Sb37Ti28", "electron_barrier_eV": 0.45, "hole_barrier_eV": 0.4, "interface_energy_J_per_m2": 0.82, "rough_electron_barriers_at_the_semiconductors_upper_and_lower_faces_from_the_field_in_its_middle_eV": [0.58, 0.32], "k_mesh": [4, 4, 1], "largest_force_eV_per_angstrom": 0.069, "relaxation_settled": true, "thickest_mixed_layer_angstrom": 1.7, "contact_atoms": 59, "contact_atoms_over_3.6_angstrom_from_the_semiconductors": 32, "structure_from_the_learned_potential": {"lattice_angstrom": [[8.716, 0.0, 0.0], [0.0, 8.716, 0.0], [-1.947, -2.964, 39.51]], "species": ["Ti", "Ti", "Ti", "Ti", "Ti", "Ti", "Ti", "Ti", "Ti", "Al", "Al", "Al", "Al", "Al", "Al", "Al", "Sb", "Al", "Sb", "Sb", "Sb", "Sb", "Al", "Al", "Al", "Al", "Sb", "Sb", "Sb", "Sb", "Ga", "Ga", "Ga", "Ga", "Sb", "Sb", "Sb", "Sb", "Al", "Al", "Al", "Al", "Sb", "Sb", "Sb", "Sb", "Ga", "Ga", "Ga", "Ga", "Sb", "Sb", "Sb", "Sb", "Al", "Al", "Al", "Al", "Sb", "Sb", "Sb", "Sb", "Ga", "Ga", "Ga", "Ga", "Sb", "Sb", "Sb", "Sb", "Al", "Al", "Al", "Al", "Sb", "Sb", "Sb", "Sb", "Ga", "Ga", "Ga", "Ga", "Ti", "Sb", "Sb", "Sb", "Sb", "Al", "Al", "Al", "Al", "Al", "Ti", "Ti", "Ti", "Ti", "Ti", "Ti", "Ti", "Ti", "Ti", "Al", "Al", "Al", "Al", "Al", "Al", "Al", "Al", "Al", "Ti", "Ti", "Ti", "Ti", "Ti", "Ti", "Ti", "Ti", "Ti", "Al", "Al", "Al", "Al", "Al", "Al", "Al", "Al", "Al"], "cartesian_positions_angstrom": [[2.912, 0.061, -16.744], [5.808, 0.06, -16.744], [0.002, 0.048, -16.718], [5.793, 2.966, -16.615], [2.933, 2.967, -16.607], [5.79, 5.852, -16.594], [2.934, 5.851, -16.594], [0.005, 2.948, -16.577], [0.004, 5.859, -16.583], [4.358, 7.335, -14.838], [1.48, 7.362, -14.816], [7.238, 7.361, -14.813], [1.413, 1.442, -14.806], [7.309, 1.441, -14.806], [7.316, 4.406, -14.719], [1.404, 4.406, -14.716], [4.362, 1.447, -14.511], [4.359, 4.52, -14.413], [2.386, 4.378, -12.279], [6.34, 4.381, -12.28], [7.282, 8.707, -12.278], [1.44, 8.708, -12.277], [6.572, 2.201, -10.802], [2.154, 2.199, -10.8], [6.582, 6.526, -10.762], [2.135, 6.524, -10.764], [4.362, 2.107, -9.285], [4.358, 6.61, -9.272], [0.003, 2.22, -9.202], [8.717, 6.5, -9.163], [-0.0, 0.012, -7.691], [-0.001, 4.348, -7.634], [4.357, 0.004, -7.669], [4.358, 4.356, -7.753], [6.537, 8.716, -6.152], [6.537, 4.358, -6.152], [2.179, 0.0, -6.152], [2.179, 4.358, -6.152], [6.537, 6.537, -4.608], [6.537, 2.179, -4.608], [2.179, 6.537, -4.608], [2.179, 2.179, -4.608], [8.716, 6.537, -3.064], [0.0, 2.179, -3.064], [4.358, 6.537, -3.064], [4.358, 2.179, -3.064], [0.0, 0.0, -1.532], [0.0, 4.358, -1.532], [4.358, 0.0, -1.532], [4.358, 4.358, -1.532], [6.537, 8.716, 0.0], [6.537, 4.358, 0.0], [2.179, 0.0, 0.0], [2.179, 4.358, 0.0], [6.537, 6.537, 1.544], [6.537, 2.179, 1.544], [2.179, 6.537, 1.544], [2.179, 2.179, 1.544], [8.716, 6.537, 3.088], [0.0, 2.179, 3.088], [4.358, 6.537, 3.088], [4.358, 2.179, 3.088], [0.0, 0.0, 4.62], [0.0, 4.358, 4.62], [4.358, 0.0, 4.62], [4.358, 4.358, 4.62], [6.537, 8.716, 6.152], [6.537, 4.358, 6.152], [2.179, 0.0, 6.152], [2.179, 4.358, 6.152], [6.534, 6.509, 7.757], [6.538, 2.206, 7.758], [2.195, 6.557, 7.635], [2.195, 2.159, 7.632], [0.105, 2.242, 9.24], [0.1, 6.473, 9.24], [4.258, 2.121, 9.298], [4.258, 6.6, 9.3], [6.114, 0.01, 9.954], [8.503, 0.0, 10.676], [3.853, 4.358, 10.726], [0.728, 4.359, 10.785], [3.862, 8.712, 11.318], [2.26, 7.123, 12.904], [2.263, 1.586, 12.906], [5.475, 7.136, 12.894], [5.475, 1.575, 12.897], [5.219, 4.354, 12.975], [2.395, 4.354, 12.993], [8.219, 4.353, 13.022], [8.233, 1.345, 13.076], [8.232, 7.362, 13.074], [3.871, 8.711, 14.881], [6.783, 5.784, 14.939], [6.787, 2.925, 14.942], [0.943, 2.906, 14.989], [0.941, 5.8, 14.987], [3.863, 2.922, 15.024], [3.861, 5.788, 15.021], [6.8, 8.711, 15.064], [0.956, 8.709, 15.085], [5.314, 1.448, 16.955], [5.313, 7.257, 16.959], [5.336, 4.358, 16.964], [2.436, 1.447, 16.96], [2.436, 7.257, 16.966], [2.404, 4.359, 16.967], [8.218, 1.474, 16.981], [8.219, 7.23, 16.985], [8.213, 4.357, 16.966], [3.872, 8.72, 18.945], [3.872, 5.807, 18.932], [3.87, 2.891, 18.917], [0.967, 8.718, 18.914], [0.96, 5.802, 18.948], [0.962, 2.894, 18.932], [6.768, 8.716, 18.917], [6.771, 5.801, 18.958], [6.77, 2.894, 18.949], [5.319, 1.444, 20.926], [5.32, 7.295, 20.891], [5.31, 4.317, 20.896], [2.414, 1.448, 20.912], [2.413, 7.295, 20.881], [2.418, 4.322, 20.875], [8.231, 1.439, 20.924], [8.23, 7.3, 20.89], [8.232, 4.315, 20.898]]}, "structure_relaxed_in_r2scan": {"lattice_angstrom": [[8.716, 0.0, 0.0], [0.0, 8.716, 0.0], [-1.963, -2.952, 39.411]], "species": ["Ti", "Ti", "Ti", "Ti", "Ti", "Ti", "Ti", "Ti", "Ti", "Al", "Al", "Al", "Al", "Al", "Al", "Al", "Sb", "Al", "Sb", "Sb", "Sb", "Sb", "Al", "Al", "Al", "Al", "Sb", "Sb", "Sb", "Sb", "Ga", "Ga", "Ga", "Ga", "Sb", "Sb", "Sb", "Sb", "Al", "Al", "Al", "Al", "Sb", "Sb", "Sb", "Sb", "Ga", "Ga", "Ga", "Ga", "Sb", "Sb", "Sb", "Sb", "Al", "Al", "Al", "Al", "Sb", "Sb", "Sb", "Sb", "Ga", "Ga", "Ga", "Ga", "Sb", "Sb", "Sb", "Sb", "Al", "Al", "Al", "Al", "Sb", "Sb", "Sb", "Sb", "Ga", "Ga", "Ga", "Ga", "Ti", "Sb", "Sb", "Sb", "Sb", "Al", "Al", "Al", "Al", "Al", "Ti", "Ti", "Ti", "Ti", "Ti", "Ti", "Ti", "Ti", "Ti", "Al", "Al", "Al", "Al", "Al", "Al", "Al", "Al", "Al", "Ti", "Ti", "Ti", "Ti", "Ti", "Ti", "Ti", "Ti", "Ti", "Al", "Al", "Al", "Al", "Al", "Al", "Al", "Al", "Al"], "cartesian_positions_angstrom": [[2.928, 0.048, -16.721], [5.791, 0.047, -16.719], [0.002, 0.032, -16.729], [5.778, 2.958, -16.576], [2.942, 2.958, -16.574], [5.777, 5.84, -16.573], [2.939, 5.837, -16.578], [0.004, 2.947, -16.587], [-0.001, 5.849, -16.576], [4.356, 7.327, -14.856], [1.464, 7.363, -14.838], [7.254, 7.363, -14.836], [1.405, 1.422, -14.855], [7.316, 1.424, -14.855], [7.332, 4.404, -14.737], [1.389, 4.406, -14.738], [4.361, 1.426, -14.509], [4.36, 4.518, -14.407], [2.337, 4.38, -12.308], [6.383, 4.38, -12.308], [7.275, 8.716, -12.281], [1.445, 8.716, -12.28], [6.575, 2.212, -10.799], [2.143, 2.212, -10.798], [6.589, 6.518, -10.771], [2.129, 6.518, -10.771], [4.359, 2.115, -9.283], [4.359, 6.609, -9.276], [0.0, 2.219, -9.196], [8.717, 6.51, -9.166], [-0.0, 0.013, -7.686], [-0.0, 4.354, -7.639], [4.358, 0.005, -7.67], [4.358, 4.359, -7.756], [6.537, 8.716, -6.152], [6.537, 4.358, -6.152], [2.179, 0.0, -6.152], [2.179, 4.358, -6.152], [6.537, 6.537, -4.608], [6.537, 2.179, -4.608], [2.179, 6.537, -4.608], [2.179, 2.179, -4.608], [8.716, 6.537, -3.064], [0.0, 2.179, -3.064], [4.358, 6.537, -3.064], [4.358, 2.179, -3.064], [0.0, 0.0, -1.532], [0.0, 4.358, -1.532], [4.358, 0.0, -1.532], [4.358, 4.358, -1.532], [6.537, 8.716, 0.0], [6.537, 4.358, 0.0], [2.179, 0.0, 0.0], [2.179, 4.358, 0.0], [6.537, 6.537, 1.544], [6.537, 2.179, 1.544], [2.179, 6.537, 1.544], [2.179, 2.179, 1.544], [8.716, 6.537, 3.088], [0.0, 2.179, 3.088], [4.358, 6.537, 3.088], [4.358, 2.179, 3.088], [0.0, 0.0, 4.62], [0.0, 4.358, 4.62], [4.358, 0.0, 4.62], [4.358, 4.358, 4.62], [6.537, 8.716, 6.152], [6.537, 4.358, 6.152], [2.179, 0.0, 6.152], [2.179, 4.358, 6.152], [6.528, 6.513, 7.76], [6.525, 2.204, 7.759], [2.214, 6.555, 7.652], [2.215, 2.162, 7.652], [0.101, 2.242, 9.24], [0.104, 6.481, 9.245], [4.279, 2.112, 9.326], [4.28, 6.601, 9.323], [6.126, -0.0, 10.331], [8.547, 0.007, 10.718], [3.951, 4.357, 10.768], [0.633, 4.359, 10.82], [3.817, 8.712, 11.301], [2.234, 7.109, 12.931], [2.235, 1.595, 12.931], [5.437, 7.13, 12.961], [5.435, 1.573, 12.964], [5.252, 4.353, 13.024], [2.373, 4.351, 12.978], [8.202, 4.349, 13.072], [8.214, 1.361, 13.131], [8.213, 7.339, 13.135], [3.83, 8.709, 14.897], [6.776, 5.773, 15.012], [6.777, 2.931, 15.008], [0.926, 2.917, 15.031], [0.923, 5.785, 15.032], [3.833, 2.916, 15.03], [3.831, 5.793, 15.028], [6.762, 8.706, 15.073], [0.949, 8.706, 15.094], [5.289, 1.442, 16.954], [5.286, 7.26, 16.964], [5.302, 4.355, 16.96], [2.418, 1.438, 16.965], [2.416, 7.261, 16.976], [2.4, 4.355, 16.975], [8.196, 1.457, 16.974], [8.198, 7.242, 16.984], [8.197, 4.353, 16.979], [3.854, 8.725, 18.936], [3.855, 5.81, 18.924], [3.855, 2.882, 18.901], [0.948, 8.722, 18.898], [0.941, 5.804, 18.932], [0.942, 2.886, 18.909], [6.747, 8.721, 18.911], [6.747, 5.803, 18.941], [6.748, 2.888, 18.928], [5.292, 1.446, 20.863], [5.292, 7.299, 20.838], [5.286, 4.31, 20.834], [2.395, 1.45, 20.848], [2.396, 7.303, 20.82], [2.396, 4.31, 20.818], [8.22, 1.445, 20.861], [8.22, 7.3, 20.835], [8.221, 4.308, 20.833]]}}], "notes_on_the_results": {"notes": ["in all of its cells the two crystals have mixed, so the interface isn't abrupt: the barrier there is that of the mixed layer found, and not of the contact's own crystal and face, and the interface energy includes the heat of that reaction, as far as this thin cell and short search let it go", "the search could add or remove atoms at the chemical potentials given, as if from a reservoir, and the interface energy includes what that gained; had the two crystals been their only source, with pure elements left over or the alloy's proportions shifted, the same cells would give 0.92 J/m², or less if those elements reacted in turn", "along (001) this ordered alloy is a stack of pure planes, and the search tried only three of each face's four endings, so which parent compound's layer meets the contact, and a surplus of up to a plane, may come from that limit or from only a slight preference"]}, "run_times": ["structure search with the learned potential PET-MAD, 2 runs (71 to 128 atoms): 244 to 708 s each on 16 vCPUs (AMD EPYC, Intel Xeon).", "r²SCAN relaxation in our DFT code, 2 runs (71 to 128 atoms): 41 to 145 s each on 16 vCPUs (AMD EPYC).", "r²SCAN single point in our DFT code (71 atoms): 113 s on 16 vCPUs (AMD EPYC).", "r²SCAN single point in our DFT code (128 atoms): 146 s on 16 vCPUs (AMD EPYC)."]}